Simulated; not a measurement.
{"formula": "BiWSbO6", "space_group": "C2", "property": "band gap", "method": {"name": "HSE06, without phonons or spin–orbit coupling, but for the values that name the coupling", "program": "dft", "known_error": "In our tests on 25 oxides of early transition metals to which it gave 2 to 4 eV, HSE06 missed the measured gap, mostly an edge of absorption, by 0.4 eV on average, and was usually too wide."}, "notes": ["HSE06's band edges were sought on its k-mesh, at points where the ground state's bands lie at or near their edges, and where its own levels pointed to a narrower gap. So a place that symmetry doesn't fix is usually taken from those bands, and is only rough.", "The change that spin–orbit coupling makes to the gap is from HSE06 made self-consistent with it.", "Coordinates of k are in the reciprocal axes of the conventional cell."], "structure": {"cell": {"a": 16.363, "b": 5.648, "c": 5.505, "beta": 90.09}, "sites": [["Bi", "4c", 0.1756, 0, 0.0138], ["W", "2a", 0, 0.5661, 0], ["W", "2b", 0, 0.07, 0.5], ["Sb", "4c", 0.1727, 0.4658, 0.4877], ["O", "4c", 0.0089, 0.3619, 0.7523], ["O", "4c", 0.0082, 0.8689, 0.7466], ["O", "4c", 0.1128, 0.1397, 0.4663], ["O", "4c", 0.1099, 0.6403, 0.0331], ["O", "4c", 0.2447, 0.3163, 0.239], ["O", "4c", 0.2563, 0.8139, 0.2592]], "relaxed_in": "r²SCAN", "starting_structure": "a calculated one from the Materials Project"}, "values": {"band_gap_eV": 3.08, "gap_type": "indirect", "valence_top_at": "near k = (1, 0.33, −0.5)", "conduction_bottom_at": "near k = (1, 0, −0.13)", "least_direct_gap_eV": 3.37, "least_direct_gap_at": "near k = (0.56, 0, −0.21)", "band_gap_with_spin_orbit_eV": 2.95, "least_direct_gap_with_spin_orbit_eV": 3.22}, "ground_state": {"method": "r²SCAN", "program": "dft", "energy_above_hull_meV_per_atom": 13, "band_gap_eV": 2.36, "band_gap_with_spin_orbit_eV": 2.23, "magnetic_order": "none"}, "run_times": {"this_property": ["HSE06 single point with band energies, 2 runs (18 atoms): 19 s (15 k-points, bands at 5 k-points) and 56 s (36 k-points, bands at 9 k-points) on 16 vCPUs (AMD EPYC).", "HSE06+SOC single point with band energies (18 atoms, 15 k-points, bands at 5 k-points): 2.6 min on 16 vCPUs (AMD EPYC).", "Together these used 62 vCPU-minutes."]}}